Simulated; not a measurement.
{"formula": "Ag2NpO4", "space_group": "C2/m", "property": "relaxed structure and formation energy", "method": {"name": "r²SCAN", "program": "dft", "known_error": "On compounds of Pa to Cm in our tests, with or without rVV10, it missed over 50 measured formation enthalpies by 0.07 to 0.08 eV per atom and 147 volumes by 2.2% on average."}, "notes": ["A learned potential took the relaxation's first steps, and DFT finished it. No distortion of lower symmetry was looked for, except any that an order of spins or orbitals brings, so the crystal may be unstable against one.", "The values with spin–orbit coupling rest on a further run, with no atom moved and the spins started along c. All the others leave it out. With Pa to Cm we haven't tested the coupling's effect on the formation energy against measurement, and it can differ much between functionals and between programs.", "The hull is built from a list of measured and predicted phases of these elements, in the same method. Most of those were relaxed by a learned potential and then loosely by DFT, which in a few left the potential's cell as it was.", "In our tests the cohesive energies of 22 transition metals missed by 0.4 eV per atom on average, and a compound carries its elements' errors in proportion.", "In our tests the cohesive energies of Th to Cm missed by up to 1 eV per atom.", "A label such as O1 counts that element's sites, in the structure's order.", "The formation energy is relative to fcc Ag, α-Np and O₂ molecules.", "Our list of phases has no other structure of this formula, so none was compared.", "A partly filled 5f shell has several states in r²SCAN, and a calculation can end in one that is up to 0.1 eV per atom above the lowest, with another gap and another ranking of the magnetic orders.", "The moments on neptunium are the spins alone, without the orbital moment, which opposes the spin and is usually as large or larger. The real moments on neptunium, and their order, may be quite different, or they may vanish.", "Neptunium has no stable isotope, so this crystal is radioactive.", "Its gap is called direct or indirect in the zone of the magnetic cell, which is twice as large as the crystal's primitive cell and folds its bands. r²SCAN puts the filled 5f levels of neptunium too high and the empty ones too low, so the real gap may be much wider than r²SCAN's, as it was by 1.5 to 2 eV in our tests of three dioxides.", "With spin–orbit coupling a gap in r²SCAN is usually too narrow, so it needn't be nearer the real one than the gap without.", "r²SCAN can choose the wrong magnetic order, or give one to a crystal that really has none."], "structure": {"cell": {"a": 12.771, "b": 3.489, "c": 5.121, "beta": 114.5}, "sites": [["Ag", "4i", 0.299, 0, 0.2621], ["Np", "2a", 0, 0, 0], ["O", "4i", 0.142, 0, 0.3386], ["O", "4i", 0.4432, 0, 0.1581]], "relaxed_in": "r²SCAN", "before_relaxation": {"source": "a calculated one from the Alexandria database", "space_group": "C2/m", "cell": {"a": 12.857, "b": 3.512, "c": 5.226, "beta": 113.3}, "sites": [["Ag", "4i", 0.2986, 0, 0.2621], ["Np", "2a", 0, 0, 0], ["O", "4i", 0.1403, 0, 0.3318], ["O", "4i", 0.4434, 0, 0.1569]]}}, "values": {"formation_energy_eV_per_atom": -1.798, "energy_above_hull_meV_per_atom": 0, "cohesive_energy_eV_per_atom": 4.86, "band_gap_eV": 1.29, "gap_is_direct": false, "least_direct_gap_eV": 1.34, "density_g_per_cm3": 8.27, "volume_Å3_per_atom": 14.83, "magnetic_order": "antiferromagnetic", "kind_of_order_is_decided_in_this_method": true, "net_moment_μB_per_formula_unit": 0.0, "formation_energy_with_spin_orbit_eV_per_atom": -1.828, "band_gap_with_spin_orbit_eV": 0.96, "dimensions_of_bonding": 3, "is_polar": false, "nearest_neighbours_Å": {"Np–O": 1.92, "Ag–O": 2.12}, "neighbours": {"Ag": "4 O (1 at 2.12, 1 at 2.20 and 2 at 2.55 Å, the nearest two 176° apart) and 2 Ag at 3.00 Å [AgO₄, with angles of 81, 86, 102 and 176°]", "Np": "6 O (2 at 1.92 and 4 at 2.17 Å, the nearest two 180° apart) [NpO₆ octahedron, uneven bonds, angles 73 to 107°]", "O1": "1 Np at 1.92 Å and 3 Ag (1 at 2.20 and 2 at 2.55 Å)", "O2": "1 Ag at 2.12 Å and 2 Np at 2.17 Å"}, "shortest_distances_of_other_pairs_Å": {"Ag–Np": 3.48, "Np–Np": 3.49}, "lowest_mixture_of_other_formulas": [{"formula": "NpO3", "space_group": "I4/mcm", "share_of_atoms": 0.571, "formation_energy_eV_per_atom": -2.971, "structure_is_by_analogy": true}, {"formula": "Ag2O", "space_group": "Pn-3m", "share_of_atoms": 0.429, "formation_energy_eV_per_atom": -0.148, "structure_is_from": "the Materials Project"}], "energy_above_that_mixture_meV_per_atom": -37}, "notes_on_the_results": {"notes": ["Through its 4 O, Ag shares edges with 2 Ag, and corners with 2 Ag (Ag–O–Ag 86°) and 5 Np. Through its 6 O, Np shares edges with 2 Np, and corners with 10 Ag.", "The relaxed crystal is itself among the listed phases, one from Alexandria."]}, "run_times": {"relaxation_and_ground_state": ["The learned potential PET-OMat, first guess at the structure, which DFT may not use (7 atoms): 11 s on 4 vCPUs (AMD EPYC).", "r²SCAN single point, 8 runs (7 atoms): from 6 s (200 k-points, light settings) to 40 s (384 k-points, spin-polarised) on 4 vCPUs (Intel Xeon), summing to 3.1 min.", "r²SCAN single point, 15 runs (spin-polarised): from 13 s (14 atoms, 100 k-points, light settings) to 2.2 min (28 atoms, 72 k-points, light settings) on 16 vCPUs, summing to 10 min.", "r²SCAN relaxation (7 atoms, 200 k-points, spin-polarised, 13 steps): 1.7 min on 16 vCPUs (Intel Xeon).", "r²SCAN single point with band energies, 3 runs (14 atoms, spin-polarised): from 18 s (36 k-points, bands at 13 k-points) to 71 s (240 k-points, bands at 36 k-points) on 16 vCPUs (Intel Xeon), summing to 2.5 min.", "r²SCAN+SOC single point with band energies, 2 runs (14 atoms, 36 k-points): 1.8 min (bands at 13 k-points) and 11 min (with a search for the band edges over many further k-points) on 16 vCPUs (Intel Xeon).", "Together these used 7.6 vCPU-hours."]}}